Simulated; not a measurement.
{"material": "amorphous SiO₂/largely crystalline HfO₂ with an oxide layer of B", "family": "dipole layers between amorphous silica and largely crystalline hafnia", "design": {"dopant": "B", "codopant": null, "share": 50}, "added_cations_1e14_per_cm2": {"B": 7.26}, "method": "Learned potentials made this structure. NEP89 quenched the two films, and PET-MAD relaxed them, and then, with every mass set to 25 u, melted the middle of the stack at 5000 K, held it at 3200 K for 4.5 ps, cooled it to 1400 K in 9 ps and then to 100 K, and relaxed it. r²SCAN at 500 eV (PAW, Γ point, dipole correction) then relaxed it for up to 12 steps, towards 0.12 eV/Å. Atoms tagged 0 stayed where the potentials put them, and those tagged 2 moved as one body. A threshold shift is the vacuum step of a blank, which is the same stack with a layer of HfO₂, less this stack's.", "check_against_measurements": "This method missed its check: for six elements, differences between mean shifts were 0.32 V off, where 0.25 was allowed and predicting no change gives 0.44. That supports a large change's direction, and not its size. The other quantities are unchecked. No measured shift was compared for B.", "limits": "There is no silicon channel, gate metal or fixed charge, and the layer was put at the interface by hand. The potentials have no explicit long-range electrostatics. PET-MAD's energies favour large dipoles more than r²SCAN's do, so it probably exaggerates differences between layers. The slab's free faces can set its gap.", "note": "This is one small glass. Its step scatters by about 0.8 V from glass to glass, so only the mean of many is a prediction. A state's shares are as the DFT code divides it among the atoms, and another division would give other shares.", "caution": "Some of these results are doubtful; see the notes after them.", "zero_of_the_shifts": "The blank only adds HfO₂ to HfO₂, which should shift nothing, yet its vacuum step lies 0.26 ± 0.05 V from that of the stack with no layer, for an unknown cause. So the zero of these shifts is unsure by about that much, and those from the blank were mostly more negative than the measured ones. This layer's mean shift is negative from the blank and positive from the stack with no layer, so the calculation doesn't show which way it moves a threshold.", "threshold_shift_of_all_cells_V": {"mean": -0.07, "standard_error": 0.08, "cells": 127, "mean_from_the_stack_with_no_layer": 0.189}, "r2SCAN": {"vacuum_step_hafnia_less_silica_eV": -1.635, "slab_gap_eV": 3.909, "highest_filled_state_shares": {"O": 0.94, "Si": 0.0, "Hf": 0.04, "B": 0.02}, "lowest_empty_state_shares": {"O": 0.4, "Si": 0.0, "Hf": 0.6, "B": 0.0}, "threshold_shift_V": -0.226, "largest_force_left_eV_per_angstrom": 0.568, "dopants": {"B": {"effective_coordination_number": 2.92, "oxygen_bond_angstrom": 1.363, "share_of_its_oxygens_on_Si": 0.14, "share_of_its_oxygens_on_Hf": 0.82}}, "Si_O_Si_bridges": 46, "oxygens_on_one_Si": 4, "O_O_bonds": 0}, "structure_from_the_learned_potentials": {"cell_angstrom": [10.5, 10.5, 29.0], "elements": "O O O O Si O Si O O O O O Si O O Si Si Si O Si Si O O O Si O Si O O Si O O O Si O O O O O Si Si O O Si O O O O O Si Si O O O O O O Si Si O Si O O O Si Si O O Si O O Si O Hf Hf O O O O O O O O O O O O Hf O O Hf Hf O O O Hf Hf O O Hf O Hf Hf O Hf Hf Hf Hf O O Hf O Hf O O O O O O O O O O Hf O O O O Hf Hf Hf Hf O O O O Hf O Hf O O Hf O O B B O O O O O O B B O O B O B B O O B O", "tags": "01001111001000010100011011110001001000001110110010001011111100011010110121211222221112211222122211121112112111222212111121112122211212222221211111111111111111111111", "positions_angstrom": [[7.958, 3.794, 7.821], [6.235, 8.669, 10.227], [5.118, 6.359, 5.521], [9.864, 5.05, 6.27], [2.944, 9.617, 9.746], [0.876, 2.831, 10.003], [3.472, 3.949, 11.036], [5.762, 0.296, 12.109], [9.252, 0.925, 7.973], [0.346, 1.408, 5.84], [4.88, 3.809, 11.782], [6.62, 9.999, 7.835], [1.799, 3.466, 8.784], [5.679, 4.941, 7.61], [5.818, 0.955, 5.662], [0.564, 7.69, 12.211], [1.825, 1.175, 6.517], [6.576, 7.385, 11.158], [1.164, 7.209, 6.728], [4.845, 2.131, 6.213], [5.746, 4.946, 5.977], [6.508, 3.766, 9.877], [7.212, 2.423, 12.003], [1.703, 10.051, 6.523], [1.589, 1.779, 11.042], [5.037, 6.796, 11.496], [7.212, 6.028, 13.498], [7.148, 4.97, 12.249], [5.318, 7.782, 7.851], [0.31, 5.913, 7.302], [3.46, 8.271, 6.176], [2.659, 2.749, 11.779], [8.858, 8.914, 9.002], [5.643, 9.071, 8.784], [3.239, 8.405, 10.752], [2.117, 8.838, 8.601], [7.311, 4.863, 5.512], [4.976, 3.59, 5.461], [1.847, 2.175, 7.805], [2.095, 8.552, 7.003], [9.239, 7.43, 9.597], [0.328, 9.264, 12.56], [7.575, 0.594, 10.11], [9.296, 1.217, 6.343], [0.36, 5.239, 14.625], [3.288, 3.668, 9.426], [4.357, 10.012, 9.102], [9.771, 6.56, 8.327], [7.862, 6.798, 10.255], [6.4, 3.652, 8.294], [5.002, 7.804, 6.251], [8.697, 2.614, 5.767], [10.48, 7.486, 10.683], [8.28, 0.032, 5.794], [10.086, 0.168, 10.359], [8.557, 0.243, 12.499], [2.929, 5.475, 11.117], [8.869, 0.024, 9.274], [7.23, 0.833, 11.699], [2.117, 7.272, 12.554], [6.719, 10.214, 6.198], [3.318, 1.574, 5.939], [5.481, 2.404, 7.723], [0.675, 1.258, 12.333], [10.079, 0.06, 11.977], [8.514, 4.124, 6.325], [2.272, 0.458, 10.356], [6.064, 8.851, 5.573], [6.46, 3.742, 11.485], [7.178, 7.466, 12.677], [1.253, 4.799, 8.034], [3.384, 6.99, 11.501], [6.324, 2.47, 21.715], [8.517, 9.819, 19.507], [7.788, 2.468, 23.108], [10.129, 0.622, 19.819], [7.771, 4.51, 19.497], [1.071, 5.971, 21.719], [1.071, 9.475, 21.715], [1.074, 2.474, 21.725], [9.046, 9.484, 21.518], [3.835, 7.724, 23.474], [4.792, 2.659, 17.523], [5.989, 5.885, 14.528], [4.988, 4.156, 19.953], [6.641, 4.216, 23.537], [3.798, 9.485, 21.519], [0.997, 7.637, 18.097], [4.68, 8.033, 15.585], [3.833, 4.222, 23.485], [5.211, 7.719, 22.009], [7.793, 5.967, 23.107], [8.532, 5.676, 14.374], [1.396, 7.723, 23.527], [9.049, 2.471, 21.526], [5.205, 0.721, 22.007], [2.152, 1.342, 14.403], [6.616, 9.148, 18.321], [2.694, 4.52, 18.956], [10.455, 0.724, 22.01], [4.39, 0.702, 19.739], [4.556, 5.947, 15.837], [3.502, 9.391, 19.329], [6.646, 7.718, 23.533], [4.093, 5.891, 19.344], [6.134, 9.568, 16.152], [7.793, 9.472, 23.104], [3.768, 2.598, 19.379], [1.678, 9.657, 18.534], [9.267, 10.098, 17.595], [2.543, 5.971, 23.104], [6.32, 9.47, 21.719], [2.542, 2.472, 23.113], [9.081, 4.222, 23.481], [10.257, 4.191, 19.947], [1.389, 0.72, 23.536], [7.503, 0.889, 19.824], [5.129, 6.024, 17.658], [2.713, 7.439, 19.338], [7.647, 7.567, 19.597], [9.08, 0.72, 23.483], [10.29, 7.781, 19.78], [7.163, 2.699, 17.882], [9.02, 5.952, 19.486], [6.638, 0.721, 23.533], [10.075, 6.878, 13.153], [3.831, 0.724, 23.481], [1.392, 4.224, 23.539], [10.458, 7.723, 22.006], [8.496, 2.634, 19.378], [0.892, 3.947, 18.211], [10.457, 4.22, 22.013], [5.221, 7.828, 19.782], [9.048, 5.973, 21.522], [9.085, 7.724, 23.475], [3.8, 5.968, 21.521], [2.542, 9.475, 23.103], [3.798, 2.476, 21.527], [5.205, 4.217, 22.013], [1.386, 4.058, 16.345], [6.322, 5.966, 21.722], [0.564, 0.756, 17.801], [8.021, 8.934, 15.917], [4.097, 4.053, 15.714], [1.026, 4.118, 15.042], [9.164, 9.047, 16.622], [5.669, 10.222, 14.376], [1.987, 2.08, 18.577], [1.038, 0.613, 15.864], [0.008, 5.84, 18.024], [9.946, 2.505, 17.897], [4.083, 9.296, 17.378], [4.092, 2.83, 16.258], [9.845, 5.909, 14.07], [2.71, 7.347, 16.638], [10.244, 8.23, 16.635], [4.986, 0.158, 13.293], [3.644, 0.429, 13.321], [3.705, 8.275, 16.538], [6.142, 2.047, 17.404], [3.53, 1.761, 15.728], [1.4, 3.145, 14.19], [6.468, 8.116, 19.168], [6.175, 0.888, 16.764]]}, "structure_after_r2SCAN": {"cell_angstrom": [10.5, 10.5, 29.0], "elements": "O O O O Si O Si O O O O O Si O O Si Si Si O Si Si O O O Si O Si O O Si O O O Si O O O O O Si Si O O Si O O O O O Si Si O O O O O O Si Si O Si O O O Si Si O O Si O O Si O Hf Hf O O O O O O O O O O O O Hf O O Hf Hf O O O Hf Hf O O Hf O Hf Hf O Hf Hf Hf Hf O O Hf O Hf O O O O O O O O O O Hf O O O O Hf Hf Hf Hf O O O O Hf O Hf O O Hf O O B B O O O O O O B B O O B O B B O O B O", "tags": "01001111001000010100011011110001001000001110110010001011111100011010110121211222221112211222122211121112112111222212111121112122211212222221211111111111111111111111", "positions_angstrom": [[7.958, 3.794, 7.821], [6.251, 8.703, 10.216], [5.118, 6.359, 5.521], [9.864, 5.05, 6.27], [2.948, 9.611, 9.747], [0.899, 2.836, 10.017], [3.497, 3.93, 11.025], [5.86, 0.297, 12.071], [9.252, 0.925, 7.973], [0.346, 1.408, 5.84], [4.901, 3.795, 11.781], [6.62, 9.999, 7.835], [1.799, 3.466, 8.784], [5.679, 4.941, 7.61], [5.818, 0.955, 5.662], [0.554, 7.66, 12.231], [1.825, 1.175, 6.517], [6.563, 7.392, 11.095], [1.164, 7.209, 6.728], [4.845, 2.131, 6.213], [5.746, 4.946, 5.977], [6.508, 3.786, 9.874], [7.267, 2.463, 11.992], [1.703, 10.051, 6.523], [1.607, 1.77, 11.05], [5.041, 6.781, 11.437], [7.114, 6.135, 13.442], [7.135, 5.015, 12.247], [5.318, 7.782, 7.851], [0.31, 5.913, 7.302], [3.46, 8.271, 6.176], [2.713, 2.71, 11.773], [8.858, 8.914, 9.002], [5.643, 9.071, 8.784], [3.247, 8.393, 10.741], [2.117, 8.838, 8.601], [7.311, 4.863, 5.512], [4.976, 3.59, 5.461], [1.847, 2.175, 7.805], [2.095, 8.552, 7.003], [9.223, 7.42, 9.593], [0.345, 9.24, 12.546], [7.629, 0.628, 10.095], [9.296, 1.217, 6.343], [0.012, 4.925, 14.553], [3.297, 3.655, 9.417], [4.357, 10.012, 9.102], [9.771, 6.56, 8.327], [7.829, 6.776, 10.194], [6.4, 3.652, 8.294], [5.002, 7.804, 6.251], [8.697, 2.614, 5.767], [10.428, 7.437, 10.72], [8.28, 0.032, 5.794], [10.134, 0.144, 10.352], [8.623, 0.28, 12.489], [2.944, 5.452, 11.1], [8.907, 0.022, 9.277], [7.316, 0.874, 11.682], [2.122, 7.244, 12.529], [6.719, 10.214, 6.198], [3.318, 1.574, 5.939], [5.481, 2.404, 7.723], [0.699, 1.278, 12.332], [10.141, 0.065, 11.978], [8.514, 4.124, 6.325], [2.29, 0.448, 10.37], [6.064, 8.851, 5.573], [6.482, 3.764, 11.482], [7.177, 7.546, 12.594], [1.253, 4.799, 8.034], [3.386, 6.97, 11.474], [6.846, 2.983, 21.763], [9.026, 10.292, 19.57], [8.31, 2.98, 23.156], [10.644, 1.114, 19.891], [8.294, 5.024, 19.542], [1.592, 6.483, 21.766], [1.593, 9.987, 21.763], [1.595, 2.986, 21.773], [9.568, 9.996, 21.566], [4.357, 8.237, 23.522], [5.225, 2.989, 17.528], [5.808, 6.064, 14.362], [5.481, 4.652, 19.996], [7.163, 4.728, 23.585], [4.32, 9.997, 21.567], [1.512, 8.187, 18.182], [5.32, 8.432, 15.747], [4.355, 4.735, 23.533], [5.733, 8.231, 22.057], [8.315, 6.48, 23.155], [8.376, 5.863, 14.4], [1.918, 8.236, 23.575], [9.571, 2.984, 21.574], [5.727, 1.233, 22.055], [2.591, 1.627, 14.478], [7.114, 9.637, 18.319], [3.198, 5.046, 18.911], [10.977, 1.236, 22.058], [4.909, 1.222, 19.786], [4.709, 6.382, 15.939], [4.058, 9.906, 19.357], [7.168, 8.231, 23.581], [4.596, 6.379, 19.382], [6.695, 10.054, 16.151], [8.315, 9.984, 23.152], [4.271, 3.11, 19.413], [2.213, 10.192, 18.654], [9.763, 10.608, 17.67], [3.065, 6.483, 23.152], [6.842, 9.982, 21.767], [3.064, 2.984, 23.16], [9.603, 4.735, 23.529], [10.792, 4.72, 19.985], [1.911, 1.233, 23.584], [8.023, 1.345, 19.943], [5.551, 6.451, 17.668], [3.244, 7.954, 19.352], [8.167, 8.085, 19.625], [9.602, 1.232, 23.53], [10.796, 8.323, 19.836], [7.522, 3.124, 18.083], [9.543, 6.455, 19.53], [7.16, 1.233, 23.581], [10.138, 6.858, 13.246], [4.353, 1.236, 23.529], [1.914, 4.737, 23.587], [10.98, 8.236, 22.053], [8.963, 3.126, 19.455], [1.362, 4.465, 18.2], [10.979, 4.732, 22.061], [5.748, 8.329, 19.812], [9.57, 6.486, 21.569], [9.607, 8.237, 23.522], [4.322, 6.481, 21.569], [3.064, 9.988, 23.15], [4.32, 2.988, 21.575], [5.727, 4.729, 22.06], [1.544, 4.497, 16.276], [6.844, 6.479, 21.77], [1.056, 1.263, 17.929], [8.594, 9.472, 15.916], [4.206, 4.505, 16.047], [1.135, 4.27, 14.998], [9.709, 9.585, 16.667], [6.065, 10.573, 14.386], [2.483, 2.619, 18.597], [1.546, 1.026, 16.008], [0.556, 6.388, 18.092], [10.409, 2.997, 17.999], [4.576, 9.85, 17.387], [4.464, 3.228, 16.314], [9.712, 5.873, 14.076], [3.229, 7.886, 16.632], [10.801, 8.784, 16.698], [5.236, 0.276, 13.332], [3.886, 0.448, 13.453], [4.288, 8.782, 16.583], [6.606, 2.47, 17.426], [4.087, 2.19, 15.586], [1.795, 3.395, 14.2], [6.98, 8.616, 19.184], [6.782, 1.416, 16.639]]}, "notes_on_the_results": {"known_limit": "The melt's height was fixed by an assumed volume for each oxide, mostly near its crystal's, so the added thickness largely repeats that input, and says little about which volumes suit a glass. Also, the blank's own HfO₂ opens about two Si–O–Si bridges a cell, and leaves about four more oxygens on one Si, so a gain in bridges against the blank needn't mean that a layer makes any. "}, "run_times": ["melt and quench of 2 cells with the learned potential PET-MAD, 64 runs (164 atoms): 2,351 to 4,803 s each on 4 vCPUs (AMD EPYC, Intel Xeon).", "r²SCAN relaxation, 128 runs (164 atoms): 96 to 655 s each on 16 vCPUs (AMD EPYC, Intel Xeon).", "HSE06 single point, 4 runs (164 atoms): 414 to 902 s each on 16 vCPUs (AMD EPYC, Intel Xeon)."]}